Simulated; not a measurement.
{"material": "amorphous SiO₂/largely crystalline HfO₂ with an oxide layer of V, at 3.6×10¹⁴ cations/cm²", "family": "thinner and thicker dipole layers between amorphous silica and largely crystalline hafnia", "design": {"dopant": "V", "codopant": null, "share": 50, "cations": 4}, "added_cations_1e14_per_cm2": {"V": 3.63}, "method": "Learned potentials made this structure. NEP89 quenched the two films, and PET-MAD relaxed them, and then, with every mass set to 25 u, melted the middle of the stack at 5000 K, held it at 3200 K for 4.5 ps, cooled it to 1400 K in 9 ps and then to 100 K, and relaxed it. r²SCAN at 500 eV (PAW, Γ point, dipole correction) then relaxed it for up to 12 steps, towards 0.12 eV/Å. Atoms tagged 0 stayed where the potentials put them, and those tagged 2 moved as one body. The undoped stacks' and crystalline oxides' values were calculated beforehand in the DFT code, with the same PAW files. A threshold shift is the vacuum step of a blank, which is the same stack with a layer of HfO₂, less this stack's. The blank's layer has as many cations as this one. What HSE06 adds to the blank is taken from a blank with eight. No cell was tested for whether bonds still join the silica to the hafnia.", "check_against_measurements": "At this dose the method failed its check. With La, Al and Y, mean shifts from the blank were 0.165 V off, where predicting no shift gives 0.166, though the three came out in the measured order. From the stack with no layer, which wasn't the check's zero, they were 0.05 V off. The measured values were interpolated or scaled from other doses, and the other elements and quantities are unchecked at this one. No measured shift was compared for V.", "limits": "There is no silicon channel, gate metal or fixed charge, and the layer was put at the interface by hand. The potentials have no explicit long-range electrostatics. PET-MAD's energies favour large dipoles more than r²SCAN's do, so it probably exaggerates differences between layers. The slab's free faces can set its gap. The melt's height is fixed by an assumed volume for each oxide, which the added thickness mostly repeats.", "note": "This is one small glass. Its step scatters from glass to glass by 0.6 to 1.2 V, depending on the layer, so only the mean of many is a prediction. A state's shares are as the DFT code divides it among the atoms, and another division would give other shares.", "zero_of_the_shifts": "The blank only adds HfO₂ to HfO₂, which should shift nothing, yet its vacuum step lies 0.21 ± 0.05 V from that of the stack with no layer, for an unknown cause. So the zero of these shifts is unsure by about that much, and those from the blank were mostly more negative than the measured ones. This layer's mean shift is negative from the blank and positive from the stack with no layer, so the calculation doesn't show which way it moves a threshold.", "threshold_shift_of_all_cells_V": {"mean": -0.183, "standard_error": 0.064, "cells": 127, "mean_from_the_stack_with_no_layer": 0.032}, "r2SCAN": {"vacuum_step_hafnia_less_silica_eV": -2.673, "slab_gap_eV": 1.938, "highest_filled_state_shares": {"O": 0.95, "Si": 0.03, "Hf": 0.01, "V": 0.0}, "lowest_empty_state_shares": {"O": 0.25, "Si": 0.0, "Hf": 0.04, "V": 0.71}, "threshold_shift_V": 0.821, "largest_force_left_eV_per_angstrom": 0.109, "dopants": {"V": {"effective_coordination_number": 3.53, "oxygen_bond_angstrom": 1.693, "share_of_its_oxygens_on_Si": 0.07, "share_of_its_oxygens_on_Hf": 0.64}}, "Si_O_Si_bridges": 46, "oxygens_on_one_Si": 4, "O_O_bonds": 0}, "structure_from_the_learned_potentials": {"cell_angstrom": [10.5, 10.5, 28.0], "elements": "O O O O Si O Si O O O O O Si O O Si Si Si O Si Si O O O Si O Si O O Si O O O Si O O O O O Si Si O O Si O O O O O Si Si O O O O O O Si Si O Si O O O Si Si O O Si O O Si O O Hf Hf O O O O O O O O O Hf Hf O Hf O Hf Hf Hf Hf O O Hf O Hf O O O O O O O O Hf Hf O Hf Hf Hf O O O Hf O O O O O O Hf O Hf O O O O O O Hf Hf O O O Hf O O O O Hf Hf O O O O O V V O V O V O O O", "tags": "10110000110111101011100100001110110111110001000101110100000011100101001011211212112221121211122221221211121222221122222121121111121221211112221211111111111111", "positions_angstrom": [[3.549, 8.643, 9.8], [8.443, 6.073, 7.64], [6.965, 4.384, 12.432], [3.025, 1.624, 10.338], [9.724, 2.888, 8.122], [2.887, 0.908, 7.826], [4.263, 3.494, 6.794], [10.034, 6.24, 5.631], [0.922, 9.171, 9.823], [0.785, 2.583, 11.058], [4.219, 4.968, 6.127], [10.108, 6.556, 10.052], [3.744, 1.72, 8.921], [5.064, 6.622, 10.266], [1.146, 5.793, 12.283], [7.697, 0.242, 5.652], [2.297, 2.428, 11.524], [8.454, 5.959, 6.007], [6.934, 8.703, 14.586], [2.623, 5.45, 11.709], [5.053, 6.87, 11.891], [3.634, 6.554, 7.989], [2.22, 6.694, 5.825], [10.196, 0.251, 11.446], [1.938, 1.7, 6.74], [7.77, 4.581, 5.417], [6.352, 8.117, 5.911], [4.83, 7.526, 5.767], [7.84, 5.424, 10.148], [5.906, 0.457, 10.278], [9.0, 2.465, 12.109], [3.028, 2.708, 6.038], [8.917, 8.796, 8.791], [9.088, 5.652, 9.115], [8.655, 2.882, 6.934], [9.356, 1.925, 9.418], [4.391, 8.278, 12.308], [3.952, 5.869, 12.562], [9.238, 10.067, 14.742], [9.89, 1.796, 10.978], [7.491, 9.409, 8.295], [9.236, 10.458, 5.208], [0.541, 7.594, 7.725], [0.698, 9.498, 11.383], [6.641, 9.567, 5.179], [3.904, 3.24, 8.386], [10.012, 4.357, 8.756], [6.765, 9.732, 9.69], [6.643, 8.289, 7.494], [3.699, 7.041, 9.503], [7.636, 5.657, 11.771], [2.222, 9.728, 11.896], [7.672, 0.173, 7.286], [0.065, 8.196, 12.092], [0.144, 10.117, 7.493], [0.609, 8.67, 5.324], [5.844, 3.1, 6.623], [0.024, 8.908, 8.573], [0.727, 7.261, 6.125], [7.322, 1.73, 5.099], [10.387, 6.632, 11.678], [2.902, 3.896, 11.535], [2.538, 6.24, 10.289], [1.306, 0.767, 5.568], [0.179, 10.134, 5.862], [3.674, 9.309, 11.301], [0.671, 2.4, 7.541], [9.075, 6.044, 12.403], [3.73, 6.478, 6.391], [7.495, 7.1, 5.365], [5.222, 1.109, 8.971], [7.357, 3.101, 6.006], [7.455, 5.71, 18.542], [7.633, 1.767, 19.036], [7.441, 7.112, 22.472], [9.045, 1.825, 17.484], [10.202, 8.884, 19.279], [8.589, 1.863, 22.9], [5.017, 3.654, 17.694], [8.915, 3.614, 21.087], [7.892, 0.045, 16.997], [2.709, 0.176, 17.256], [3.339, 5.359, 22.898], [0.941, 3.61, 20.895], [0.902, 8.862, 22.853], [1.226, 0.123, 18.766], [7.141, 2.491, 12.719], [8.59, 8.861, 22.901], [6.719, 3.655, 18.559], [6.19, 3.615, 20.888], [3.897, 9.166, 17.513], [3.888, 2.019, 17.637], [9.268, 7.206, 18.667], [7.441, 3.612, 22.474], [3.345, 8.866, 22.897], [6.148, 8.864, 22.842], [4.781, 8.865, 21.367], [7.743, 3.217, 17.0], [10.032, 8.863, 21.378], [3.344, 1.863, 22.896], [10.446, 3.171, 17.071], [3.66, 3.612, 21.08], [1.359, 5.865, 15.274], [0.637, 6.966, 17.719], [2.436, 8.871, 18.968], [3.665, 7.113, 21.087], [0.731, 8.569, 15.497], [4.78, 1.864, 21.367], [7.444, 0.111, 22.474], [0.9, 1.864, 22.855], [10.032, 1.864, 21.379], [2.194, 3.611, 22.477], [6.626, 0.04, 18.805], [3.1, 7.347, 16.973], [8.913, 7.116, 21.082], [6.144, 5.363, 22.844], [2.194, 7.112, 22.478], [6.191, 7.111, 20.886], [0.943, 7.115, 20.894], [4.489, 5.994, 19.215], [3.664, 0.115, 21.08], [2.21, 4.959, 18.489], [2.213, 2.071, 18.762], [2.199, 0.112, 22.479], [5.047, 1.531, 19.25], [6.102, 7.115, 18.777], [6.772, 1.491, 11.095], [3.571, 2.344, 15.63], [4.741, 0.001, 11.294], [0.896, 5.367, 22.846], [5.017, 8.969, 19.199], [8.586, 5.365, 22.897], [4.778, 5.362, 21.369], [2.52, 6.751, 19.08], [6.148, 1.865, 22.841], [7.578, 8.529, 18.967], [10.027, 5.358, 19.317], [0.795, 3.654, 18.726], [5.335, 0.217, 17.111], [8.917, 0.112, 21.088], [0.943, 0.112, 20.898], [6.192, 0.112, 20.888], [6.551, 0.059, 15.342], [10.028, 5.366, 21.373], [10.489, 0.171, 17.091], [7.318, 1.536, 14.471], [2.508, 1.724, 12.982], [8.792, 7.85, 16.614], [6.616, 6.845, 12.229], [1.472, 7.122, 16.207], [7.14, 7.499, 15.764], [5.749, 7.855, 16.873], [9.766, 9.412, 16.07], [5.046, 2.591, 13.34], [3.909, 1.686, 14.093], [10.237, 1.726, 19.239], [7.074, 6.047, 15.179], [4.692, 0.173, 14.492]]}, "structure_after_r2SCAN": {"cell_angstrom": [10.5, 10.5, 28.0], "elements": "O O O O Si O Si O O O O O Si O O Si Si Si O Si Si O O O Si O Si O O Si O O O Si O O O O O Si Si O O Si O O O O O Si Si O O O O O O Si Si O Si O O O Si Si O O Si O O Si O O Hf Hf O O O O O O O O O Hf Hf O Hf O Hf Hf Hf Hf O O Hf O Hf O O O O O O O O Hf Hf O Hf Hf Hf O O O Hf O O O O O O Hf O Hf O O O O O O Hf Hf O O O Hf O O O O Hf Hf O O O O O V V O V O V O O O", "tags": "10110000110111101011100100001110110111110001000101110100000011100101001011211212112221121211122221221211121222221122222121121111121221211112221211111111111111", "positions_angstrom": [[3.646, 8.675, 9.779], [8.443, 6.073, 7.64], [7.098, 4.291, 12.51], [2.98, 1.624, 10.313], [9.724, 2.888, 8.122], [2.887, 0.908, 7.826], [4.263, 3.494, 6.794], [10.034, 6.24, 5.631], [0.974, 9.121, 9.799], [0.747, 2.695, 11.062], [4.219, 4.968, 6.127], [10.092, 6.555, 10.052], [3.735, 1.724, 8.909], [5.054, 6.574, 10.258], [1.14, 5.782, 12.281], [7.697, 0.242, 5.652], [2.275, 2.505, 11.449], [8.454, 5.959, 6.007], [6.698, 8.457, 14.534], [2.613, 5.49, 11.679], [5.07, 6.828, 11.875], [3.634, 6.554, 7.989], [2.22, 6.694, 5.825], [10.336, 0.262, 11.396], [1.938, 1.7, 6.74], [7.77, 4.581, 5.417], [6.352, 8.117, 5.911], [4.83, 7.526, 5.767], [7.86, 5.367, 10.171], [5.912, 0.496, 10.265], [9.002, 2.285, 12.171], [3.028, 2.708, 6.038], [8.919, 8.803, 8.812], [9.081, 5.641, 9.111], [8.655, 2.882, 6.934], [9.356, 1.934, 9.433], [4.496, 8.277, 12.279], [3.924, 5.892, 12.569], [9.186, 9.57, 14.631], [9.92, 1.786, 10.975], [7.491, 9.409, 8.295], [9.236, 10.458, 5.208], [0.541, 7.594, 7.725], [0.776, 9.471, 11.352], [6.641, 9.567, 5.179], [3.904, 3.24, 8.386], [10.012, 4.357, 8.756], [6.796, 9.776, 9.705], [6.643, 8.289, 7.494], [3.716, 7.068, 9.487], [7.676, 5.581, 11.795], [2.29, 9.673, 11.899], [7.672, 0.173, 7.286], [0.096, 8.197, 12.074], [0.144, 10.117, 7.493], [0.609, 8.67, 5.324], [5.844, 3.1, 6.623], [0.024, 8.908, 8.573], [0.727, 7.261, 6.125], [7.322, 1.73, 5.099], [10.387, 6.637, 11.667], [2.931, 3.952, 11.413], [2.518, 6.36, 10.312], [1.306, 0.767, 5.568], [0.179, 10.134, 5.862], [3.748, 9.306, 11.292], [0.671, 2.4, 7.541], [9.09, 6.057, 12.424], [3.73, 6.478, 6.391], [7.495, 7.1, 5.365], [5.203, 1.096, 8.956], [7.357, 3.101, 6.006], [7.293, 5.361, 18.488], [7.41, 1.392, 18.971], [7.251, 6.678, 22.409], [8.842, 1.39, 17.383], [10.016, 8.443, 19.236], [8.398, 1.429, 22.837], [4.927, 3.158, 17.676], [8.725, 3.18, 21.024], [7.552, -0.23, 16.927], [2.463, -0.239, 17.19], [3.148, 4.925, 22.834], [0.751, 3.176, 20.831], [0.712, 8.428, 22.79], [1.006, -0.312, 18.692], [7.158, 2.389, 12.774], [8.4, 8.427, 22.837], [6.612, 3.296, 18.523], [5.999, 3.181, 20.824], [3.665, 8.753, 17.436], [3.684, 1.59, 17.578], [9.083, 6.791, 18.585], [7.251, 3.179, 22.41], [3.154, 8.432, 22.833], [5.958, 8.43, 22.778], [4.59, 8.431, 21.304], [7.702, 2.93, 16.993], [9.842, 8.429, 21.315], [3.153, 1.429, 22.833], [10.365, 2.619, 16.98], [3.47, 3.179, 21.016], [1.241, 5.24, 15.297], [0.425, 6.57, 17.59], [2.224, 8.434, 18.89], [3.474, 6.679, 21.024], [0.73, 8.007, 15.281], [4.59, 1.431, 21.303], [7.254, -0.322, 22.41], [0.709, 1.43, 22.792], [9.842, 1.43, 21.316], [2.003, 3.177, 22.414], [6.376, -0.323, 18.71], [2.95, 6.866, 16.946], [8.723, 6.682, 21.019], [5.953, 4.93, 22.781], [2.003, 6.679, 22.414], [6.0, 6.677, 20.822], [0.752, 6.682, 20.83], [4.322, 5.563, 19.153], [3.473, -0.318, 21.017], [2.008, 4.539, 18.413], [2.018, 1.638, 18.734], [2.008, -0.322, 22.415], [4.788, 1.035, 19.21], [5.912, 6.74, 18.703], [6.7, 1.603, 11.073], [3.339, 2.134, 15.64], [4.765, 0.038, 11.305], [0.706, 4.933, 22.782], [4.796, 8.552, 19.126], [8.396, 4.932, 22.833], [4.587, 4.928, 21.306], [2.358, 6.312, 19.019], [5.958, 1.432, 22.777], [7.379, 8.135, 18.879], [9.845, 4.925, 19.243], [0.611, 3.205, 18.646], [5.038, -0.16, 17.013], [8.726, -0.321, 21.024], [0.752, -0.322, 20.834], [6.001, -0.322, 20.824], [6.332, -0.18, 15.237], [9.838, 4.932, 21.309], [10.252, -0.397, 17.03], [7.303, 1.212, 14.43], [2.497, 1.802, 12.91], [8.632, 7.505, 16.504], [6.618, 6.735, 12.235], [1.363, 6.564, 16.128], [6.936, 7.233, 15.684], [5.544, 7.486, 16.807], [9.791, 8.838, 15.879], [5.065, 2.596, 13.537], [3.823, 1.663, 14.07], [10.012, 1.279, 19.167], [6.864, 5.804, 15.049], [4.529, 0.101, 14.343]]}, "run_times": ["melt and quench of 2 cells with the learned potential PET-MAD, 64 runs (158 atoms): 4,164 to 5,514 s each on 4 vCPUs (AMD EPYC).", "r²SCAN relaxation, 128 runs (158 atoms): 107 to 878 s each on 16 vCPUs (AMD EPYC, Intel Xeon).", "HSE06 single point, 4 runs (158 atoms): 490 to 1,251 s each on 16 vCPUs (AMD EPYC, Intel Xeon)."]}